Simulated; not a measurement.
{"formula": "ScPd9In2", "space_group": "P4/mmm", "property": "electric field gradients and quadrupole couplings", "method": {"name": "r²SCAN", "program": "our DFT code", "known_error": "In our tests on 74 crystals, 83 quadrupole couplings of various elements lay typically 10% from the measured ones, and within 25% four times in five, though small ones can be far off."}, "notes": ["The gradients are for atoms at rest. Vzz is the tensor's principal value of largest size. A coupling is the size of eQVzz/h, for the isotope's tabulated quadrupole moment Q (Stone, IAEA, INDC(NDS)-0833, 2021). A site's number counts its element's sites in the structure's order.", "Spin–orbit coupling is left out, which can move the gradients at and beside In. In our tests it moved some heavy elements' by next to nothing, and Bi's in Bi₂Se₃ by over half."], "caution": "Some of these results are doubtful; see the notes after them.", "values": {"sites": {"Sc": {"Vzz_1e21_V_per_m2": -0.01}, "Pd1": {"Vzz_1e21_V_per_m2": -9.44, "asymmetry": 0.0, "isotope": "105Pd", "quadrupole_coupling_size_MHz": 151, "highest_NQR_line_MHz": 45.2}, "Pd2": {"Vzz_1e21_V_per_m2": -3.36, "asymmetry": 0.34, "isotope": "105Pd", "quadrupole_coupling_size_MHz": 53.7, "highest_NQR_line_MHz": 15.7}, "Pd3": {"Vzz_1e21_V_per_m2": -4.63, "asymmetry": 0.0, "isotope": "105Pd", "quadrupole_coupling_size_MHz": 73.8, "highest_NQR_line_MHz": 22.2}, "Pd4": {"Vzz_1e21_V_per_m2": -6.18, "asymmetry": 0.02, "isotope": "105Pd", "quadrupole_coupling_size_MHz": 98.7, "highest_NQR_line_MHz": 29.6}, "In": {"Vzz_1e21_V_per_m2": 0.18, "asymmetry": 0.0, "Vzz_axis": "along c", "isotope": "115In", "quadrupole_coupling_size_MHz": 3.38, "highest_NQR_line_MHz": 0.563}}}, "structure": {"cell": {"a": 3.983, "c": 12.022}, "sites": [["Sc", "1a", 0, 0, 0], ["Pd", "1c", 0.5, 0.5, 0], ["Pd", "2e", 0, 0.5, 0.5], ["Pd", "2h", 0.5, 0.5, 0.3308], ["Pd", "4i", 0, 0.5, 0.1645], ["In", "2g", 0, 0, 0.334]], "relaxed_in": "r²SCAN", "starting_structure": "a calculated one from the Alexandria database"}, "ground_state": {"method": "r²SCAN", "program": "our DFT code", "energy_above_hull_meV_per_atom": 13, "magnetic_order": "none"}, "notes_on_the_results": {"notes": ["At In, a coarser mesh of k-points changes the gradient by 13%.", "By Löwdin's projections, In's p orbital along the axis of Vzz holds 0.68 electrons, and the two across it 0.66 each on average. These counts move charge from anions to cations, so they compare only between sites with like neighbours, and to about 0.03 electron. In our tests an imbalance of under 0.2 electron followed the gradient poorly.", "The gradient at Pd1, Pd2, Pd3 and Pd4 is what is left of large parts that cancel. In our repeats of gradients over 0.3 × 10²¹ V/m² that passed our other checks, our DFT code's and VASP's sizes differed by over a quarter at 3 of 36 sites of Pd and 12 of 55 of Pt.", "At Sc, Pd1, Pd2, Pd3 and Pd4, a coarser mesh of k-points may change the gradient by up to a quarter, or by 0.04 × 10²¹ V/m² where it is small.", "At Sc the asymmetry comes out as 0.00, and 45Sc's coupling and highest NQR line as 0.07 and 0.015 MHz. Only Vzz is given as a value, and it shows only that the gradient is near zero, since in a metal so small a one may be mostly the k-mesh's noise."]}, "run_times": {"this_property": ["Our DFT code, r²SCAN single point with electric field gradients (12 atoms, 972 k-points): 13 s on 16 vCPUs (AMD EPYC).", "Our DFT code, r²SCAN single point with electric field gradients (12 atoms, 486 k-points): 15 s on 4 vCPUs (AMD EPYC).", "Our DFT code, r²SCAN single point (12 atoms, 486 k-points): 32 s on 4 vCPUs (AMD EPYC).", "Together these used 6.6 vCPU-minutes."]}}